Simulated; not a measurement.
{"material": "amorphous Ta₀.₆Ti₀.₄O₂.₃ on InGaAs₂", "family": "amorphous insulators on silicon, germanium and other cubic channels", "design": {"channel": "InGaAs2", "host": "Ta", "guest": "Ti", "share": 0.4, "nitrogen": 0}, "what": "one periodic stack of amorphous Ta₀.₆Ti₀.₄O₂.₃ and InGaAs₂(001), with two interfaces", "formula": "Ga24In24Ta24Ti16As40O104", "method": "A stack is periodic, with two abrupt interfaces on InGaAs₂(001), and has no native oxide, interlayer, hydrogen or fixed charge. Both of the channel's faces end in Ga and In. The insulator has just enough extra anions to take the electrons of the faces' cut bonds. The channel is an unstrained, ordered cell of eight atoms, and not a random alloy. The insulator was melted and quenched between the faces by the learned potential PET-MAD, with every mass set to 25 u, under restraints that keep the channel whole, its back bonds free of anions, the anions apart and the film unpolarised. Then r²SCAN relaxed it for up to about eight steps at one k-point, with the channel's inner planes held, and lined up the two sides by the potentials at their atoms. The insulator's edges are medians over 6 cells of the glass alone, which PET-MAD quenched and r²SCAN relaxed. They are from PBE0 with 1/ε∞ of exact exchange, in one snapshot of PET-MAD's zero-point and 300 K vibrations. The channel's edges are HSE06's at r²SCAN's lattice, with the valence edge raised as spin–orbit coupling raises r²SCAN's. The code is our DFT code, but for the channel's lattice and spin–orbit shift and the glass's ε∞, which are VASP's.", "check_against_measurements": {"summary": "This method failed its check, against internal photoemission from one group on 12 channels and photoemission from seven groups on silicon. Between channels, a change in the insulator's conduction edge over the channel's valence edge was 0.68 eV off (root mean square), where 0.5 was allowed and predicting no change gives 0.70. A change of insulator was 0.69 eV off for electrons, against 0.64, and 0.87 for holes, against 0.92. Without silica, both were about twice as far off as predicting no change. Against internal photoemission, the conduction edges of insulators other than silica lay 0.5 eV too low on silicon, on average, and 0.5 eV too high on germanium. Barriers for holes were 0.7 eV too high on average, and Al₂O₃'s and HfO₂'s on silicon 0.9 to 2.3 eV too high. Nine of the alloy channels weren't compared, SiGe among them. The channel's gap, which the barrier for electrons subtracts, is unchecked, as are the density, the permittivity and the bonds.", "properties": {}}, "caveats": ["The potential feels no long-range field, and it sets where the ions near the interface end up, and so the interface's dipole. Melting eight pairs again in r²SCAN moved their mean barriers by up to 0.7 eV, and the standard errors leave that out.", "A stack has a gap if r²SCAN gives it over 0.3 eV at its one k-point. The others are averaged in, and the mean is unsound if they are the majority.", "By our own rule, a cell is partly crystallised if its cations' strongest Bragg peak is over half a perfect crystal's. Glassy ones have 0.15 to 0.4 of it, and some lie between.", "The hybrid's gaps of these glasses can miss those of real films by about 2 eV either way. Silica's is 9.9 eV against a measured 8.9 (Afanas'ev and Stesmans, 2000)."], "this_stack": {"electron_barrier_ev": 1.926, "hole_barrier_ev": 2.856, "r2scan_gap_at_one_k_point_ev": 1.449}, "mean_of_all_stacks": {"electron_barrier_ev": 1.822, "hole_barrier_ev": 2.96, "percent_with_a_gap": 100.0}, "partly_crystallised": false, "strongest_bragg_peak_of_the_cations": 0.246, "mean_atom_of_the_channel_faces": {"bonds_to_insulator_anions": 2.438, "bonds_to_insulator_cations": 0.188, "bonds_along_the_face": 0.0, "share_with_under_four_bonds": 0.0}, "largest_force_left_ev_angstrom": 0.412, "quench_ps": 13.8, "structure_from_learned_potential": {"lattice_angstrom": [[11.782, 0.0, 0.0], [0.0, 11.782, 0.0], [0.0, 0.0, 33.474]], "sites_fractional": [["Ga", 0.9968, 0.0077, 0.4341], ["In", 0.2342, 0.2323, 0.4308], ["Ga", 0.0008, 0.499, 0.439], ["In", 0.2713, 0.7707, 0.4331], ["Ga", 0.4864, 0.997, 0.4391], ["In", 0.7707, 0.287, 0.4399], ["Ga", 0.4745, 0.463, 0.4496], ["In", 0.776, 0.7839, 0.4528], ["As", 0.112, 0.3774, 0.3932], ["As", 0.3802, 0.1151, 0.3907], ["As", 0.1107, 0.873, 0.3946], ["As", 0.3948, 0.6196, 0.3975], ["As", 0.6101, 0.3802, 0.3984], ["As", 0.8775, 0.1346, 0.3952], ["As", 0.6273, 0.8813, 0.3998], ["As", 0.8808, 0.6361, 0.4014], ["Ga", 0.999, 0.251, 0.351], ["In", 0.2443, 0.994, 0.349], ["Ga", 0.9957, 0.7444, 0.3523], ["In", 0.2544, 0.504, 0.3525], ["Ga", 0.5009, 0.2496, 0.3524], ["In", 0.7488, 0.002, 0.3518], ["Ga", 0.5068, 0.7516, 0.3542], ["In", 0.7503, 0.5059, 0.3543], ["As", 0.1151, 0.125, 0.308], ["As", 0.385, 0.375, 0.308], ["As", 0.1151, 0.625, 0.308], ["As", 0.385, 0.875, 0.308], ["As", 0.6151, 0.125, 0.308], ["As", 0.885, 0.375, 0.308], ["As", 0.6151, 0.625, 0.308], ["As", 0.885, 0.875, 0.308], ["Ga", 0.0, 0.0, 0.264], ["In", 0.25, 0.25, 0.264], ["Ga", 0.0, 0.5, 0.264], ["In", 0.25, 0.75, 0.264], ["Ga", 0.5, 0.0, 0.264], ["In", 0.75, 0.25, 0.264], ["Ga", 0.5, 0.5, 0.264], ["In", 0.75, 0.75, 0.264], ["As", 0.1151, 0.375, 0.22], ["As", 0.385, 0.125, 0.22], ["As", 0.1151, 0.875, 0.22], ["As", 0.385, 0.625, 0.22], ["As", 0.6151, 0.375, 0.22], ["As", 0.885, 0.125, 0.22], ["As", 0.6151, 0.875, 0.22], ["As", 0.885, 0.625, 0.22], ["Ga", 0.0, 0.25, 0.176], ["In", 0.25, 0.0, 0.176], ["Ga", 0.0, 0.75, 0.176], ["In", 0.25, 0.5, 0.176], ["Ga", 0.5, 0.25, 0.176], ["In", 0.75, 0.0, 0.176], ["Ga", 0.5, 0.75, 0.176], ["In", 0.75, 0.5, 0.176], ["As", 0.1151, 0.125, 0.132], ["As", 0.385, 0.375, 0.132], ["As", 0.1151, 0.625, 0.132], ["As", 0.385, 0.875, 0.132], ["As", 0.6151, 0.125, 0.132], ["As", 0.885, 0.375, 0.132], ["As", 0.6151, 0.625, 0.132], ["As", 0.885, 0.875, 0.132], ["Ga", 0.0105, 0.9937, 0.0869], ["In", 0.2417, 0.2575, 0.0868], ["Ga", 0.9956, 0.5054, 0.0858], ["In", 0.2523, 0.7431, 0.0856], ["Ga", 0.5031, 0.9971, 0.092], ["In", 0.7622, 0.24, 0.0892], ["Ga", 0.5018, 0.4961, 0.0921], ["In", 0.7572, 0.7445, 0.0865], ["As", 0.1137, 0.3859, 0.0384], ["As", 0.3882, 0.1226, 0.0525], ["As", 0.1217, 0.8719, 0.0369], ["As", 0.3893, 0.6048, 0.0461], ["As", 0.6276, 0.38, 0.0522], ["As", 0.896, 0.1185, 0.0436], ["As", 0.6235, 0.8869, 0.0478], ["As", 0.8998, 0.6374, 0.0393], ["Ga", 0.9774, 0.2688, 0.9992], ["In", 0.2882, 0.9878, 0.0019], ["Ga", 0.9771, 0.8258, 0.9819], ["In", 0.2748, 0.4792, 0.9908], ["Ga", 0.5166, 0.2428, 0.0157], ["In", 0.751, 0.0118, 0.9972], ["Ga", 0.5238, 0.7341, 0.0143], ["In", 0.7452, 0.5128, 0.006], ["Ta", 0.4752, 0.3758, 0.9355], ["O", 0.9332, 0.7754, 0.6481], ["O", 0.0519, 0.0154, 0.8121], ["O", 0.0197, 0.7117, 0.9473], ["O", 0.1621, 0.8301, 0.6203], ["O", 0.4521, 0.2722, 0.7139], ["O", 0.4119, 0.8685, 0.4623], ["O", 0.8505, 0.2896, 0.5733], ["O", 0.4175, 0.7789, 0.9768], ["O", 0.5004, 0.1193, 0.4748], ["O", 0.6558, 0.2089, 0.8109], ["Ta", 0.4413, 0.4696, 0.8296], ["Ta", 0.7418, 0.3622, 0.6024], ["O", 0.426, 0.8279, 0.7103], ["O", 0.1028, 0.102, 0.8929], ["O", 0.9024, 0.3981, 0.4616], ["O", 0.3375, 0.651, 0.6158], ["O", 0.5528, 0.7442, 0.9121], ["Ti", 0.4722, 0.6955, 0.5997], ["O", 0.6673, 0.4027, 0.8542], ["Ti", 0.3713, 0.0967, 0.8571], ["O", 0.6462, 0.1855, 0.7396], ["O", 0.1306, 0.6104, 0.8721], ["O", 0.6441, 0.3325, 0.6521], ["O", 0.7836, 0.7529, 0.8976], ["O", 0.7357, 0.5071, 0.5803], ["O", 0.9648, 0.9464, 0.8782], ["Ti", 0.4119, 0.6863, 0.9344], ["O", 0.7415, 0.7163, 0.5822], ["O", 0.3685, 0.3459, 0.4544], ["Ta", 0.2898, 0.9235, 0.6308], ["O", 0.4946, 0.5776, 0.4901], ["O", 0.9265, 0.4889, 0.5352], ["O", 0.1276, 0.7951, 0.8277], ["Ti", 0.4934, 0.3805, 0.6736], ["O", 0.4126, 0.2348, 0.551], ["O", 0.7616, 0.2784, 0.501], ["O", 0.1689, 0.857, 0.9061], ["O", 0.1016, 0.5636, 0.474], ["O", 0.0293, 0.2187, 0.9483], ["O", 0.4433, 0.5353, 0.9436], ["Ta", 0.1495, 0.7024, 0.9163], ["O", 0.9131, 0.9162, 0.47], ["O", 0.7226, 0.7069, 0.7822], ["O", 0.8536, 0.8678, 0.817], ["Ti", 0.429, 0.2408, 0.4946], ["Ta", 0.1266, 0.9329, 0.8547], ["O", 0.7009, 0.8902, 0.64], ["Ta", 0.3134, 0.219, 0.5924], ["O", 0.8503, 0.0958, 0.7793], ["O", 0.5314, 0.0123, 0.6741], ["O", 0.8254, 0.1209, 0.9485], ["Ta", 0.7393, 0.2396, 0.8605], ["O", 0.2889, 0.015, 0.6777], ["Ta", 0.8347, 0.6144, 0.5451], ["O", 0.8194, 0.8405, 0.9779], ["O", 0.3529, 0.7245, 0.8855], ["Ta", 0.5346, 0.07, 0.9353], ["O", 0.5664, 0.7041, 0.6423], ["O", 0.2403, 0.3653, 0.9419], ["Ti", 0.7754, 0.2209, 0.7684], ["O", 0.2707, 0.9893, 0.8425], ["Ta", 0.6967, 0.7869, 0.9399], ["O", 0.6077, 0.3437, 0.5707], ["Ti", 0.0541, 0.7094, 0.6214], ["O", 0.0619, 0.9957, 0.5265], ["O", 0.6249, 0.1608, 0.9821], ["Ti", 0.2511, 0.522, 0.6111], ["O", 0.4269, 0.0899, 0.7463], ["O", 0.0, 0.9702, 0.9577], ["O", 0.8381, 0.4209, 0.6466], ["O", 0.2539, 0.6954, 0.7662], ["O", 0.3995, 0.2104, 0.6431], ["Ta", 0.771, 0.4679, 0.8198], ["O", 0.4652, 0.7785, 0.5499], ["Ti", 0.4938, 0.7532, 0.8544], ["Ta", 0.4741, 0.7425, 0.4969], ["O", 0.2867, 0.2028, 0.8817], ["O", 0.4757, 0.0155, 0.8864], ["O", 0.8215, 0.3179, 0.903], ["Ti", 0.1681, 0.6392, 0.5138], ["O", 0.0116, 0.2434, 0.5111], ["O", 0.4981, 0.6292, 0.755], ["Ta", 0.9599, 0.0683, 0.918], ["O", 0.2972, 0.5219, 0.8202], ["O", 0.6492, 0.6711, 0.9805], ["O", 0.4246, 0.3555, 0.9903], ["O", 0.643, 0.7724, 0.7106], ["Ta", 0.3993, 0.7514, 0.7573], ["O", 0.3069, 0.0406, 0.5967], ["Ta", 0.4206, 0.1067, 0.6895], ["O", 0.4372, 0.3952, 0.878], ["Ti", 0.8908, 0.3389, 0.5179], ["O", 0.442, 0.1621, 0.8168], ["O", 0.0543, 0.5692, 0.7924], ["O", 0.8854, 0.905, 0.5695], ["O", 0.2057, 0.5622, 0.5595], ["O", 0.4383, 0.0017, 0.9693], ["O", 0.109, 0.099, 0.4553], ["O", 0.8606, 0.734, 0.5078], ["Ta", 0.7494, 0.4229, 0.6925], ["O", 0.3902, 0.4588, 0.6514], ["Ta", 0.1925, 0.2178, 0.9279], ["O", 0.431, 0.816, 0.8073], ["O", 0.9627, 0.6766, 0.5798], ["O", 0.6309, 0.8164, 0.8447], ["O", 0.6511, 0.1783, 0.9006], ["Ta", 0.1686, 0.6362, 0.8141], ["O", 0.819, 0.3225, 0.7275], ["O", 0.8268, 0.6015, 0.8409], ["O", 0.2977, 0.7001, 0.4911], ["O", 0.6549, 0.9473, 0.9417], ["O", 0.5343, 0.3697, 0.4976], ["O", 0.6909, 0.4887, 0.7743], ["O", 0.4791, 0.3704, 0.7877], ["Ta", 0.5117, 0.2154, 0.769], ["O", 0.8554, 0.1217, 0.8634], ["O", 0.2559, 0.3631, 0.6016], ["O", 0.8371, 0.3418, 0.986], ["Ti", 0.9048, 0.0114, 0.8228], ["O", 0.8436, 0.3233, 0.813], ["O", 0.126, 0.58, 0.6371], ["O", 0.4282, 0.8533, 0.6269], ["O", 0.2404, 0.1235, 0.966], ["Ta", 0.5955, 0.4755, 0.5362], ["Ta", 0.8173, 0.8236, 0.6114], ["O", 0.5098, 0.5633, 0.5707], ["O", 0.1751, 0.1779, 0.5659], ["O", 0.7143, 0.5552, 0.5096], ["Ta", 0.6611, 0.6354, 0.739], ["Ti", 0.5655, 0.8396, 0.6693], ["O", 0.5218, 0.6053, 0.8389], ["Ti", 0.7683, 0.7538, 0.8346], ["O", 0.2493, 0.6338, 0.9527], ["O", 0.4558, 0.2141, 0.9317], ["Ti", 0.7514, 0.2674, 0.9474], ["O", 0.6292, 0.3804, 0.9466], ["O", 0.2714, 0.187, 0.4925], ["O", 0.086, 0.771, 0.5205], ["Ti", 0.9683, 0.8686, 0.5215], ["Ta", 0.1238, 0.1369, 0.5142], ["O", 0.6216, 0.7792, 0.4858], ["O", 0.7863, 0.5723, 0.7081], ["O", 0.5917, 0.4788, 0.7033]]}, "structure_after_r2scan": {"lattice_angstrom": [[11.782, 0.0, 0.0], [0.0, 11.782, 0.0], [0.0, 0.0, 33.474]], "sites_fractional": [["Ga", 0.004, 0.011, 0.435], ["In", 0.2442, 0.2378, 0.4318], ["Ga", 0.0099, 0.4947, 0.4395], ["In", 0.2721, 0.7648, 0.4363], ["Ga", 0.4921, 0.9934, 0.4382], ["In", 0.7781, 0.3001, 0.4478], ["Ga", 0.4691, 0.4721, 0.4416], ["In", 0.7889, 0.7861, 0.4523], ["As", 0.1147, 0.3735, 0.3928], ["As", 0.3839, 0.1147, 0.3912], ["As", 0.1152, 0.8712, 0.3961], ["As", 0.3876, 0.6204, 0.3936], ["As", 0.6169, 0.3758, 0.3999], ["As", 0.8761, 0.1392, 0.3993], ["As", 0.6325, 0.8777, 0.3992], ["As", 0.8863, 0.6326, 0.4023], ["Ga", 0.9969, 0.2485, 0.3518], ["In", 0.2455, 0.9945, 0.3499], ["Ga", 0.9975, 0.7448, 0.3529], ["In", 0.2498, 0.5008, 0.3507], ["Ga", 0.5034, 0.2484, 0.3527], ["In", 0.7518, 0.0058, 0.3528], ["Ga", 0.5084, 0.7534, 0.3535], ["In", 0.7516, 0.5053, 0.3549], ["As", 0.1151, 0.125, 0.308], ["As", 0.385, 0.375, 0.308], ["As", 0.1151, 0.625, 0.308], ["As", 0.385, 0.875, 0.308], ["As", 0.6151, 0.125, 0.308], ["As", 0.885, 0.375, 0.308], ["As", 0.6151, 0.625, 0.308], ["As", 0.885, 0.875, 0.308], ["Ga", 0.0, 0.0, 0.264], ["In", 0.25, 0.25, 0.264], ["Ga", 0.0, 0.5, 0.264], ["In", 0.25, 0.75, 0.264], ["Ga", 0.5, 0.0, 0.264], ["In", 0.75, 0.25, 0.264], ["Ga", 0.5, 0.5, 0.264], ["In", 0.75, 0.75, 0.264], ["As", 0.1151, 0.375, 0.22], ["As", 0.385, 0.125, 0.22], ["As", 0.1151, 0.875, 0.22], ["As", 0.385, 0.625, 0.22], ["As", 0.6151, 0.375, 0.22], ["As", 0.885, 0.125, 0.22], ["As", 0.6151, 0.875, 0.22], ["As", 0.885, 0.625, 0.22], ["Ga", 0.0, 0.25, 0.176], ["In", 0.25, 0.0, 0.176], ["Ga", 0.0, 0.75, 0.176], ["In", 0.25, 0.5, 0.176], ["Ga", 0.5, 0.25, 0.176], ["In", 0.75, 0.0, 0.176], ["Ga", 0.5, 0.75, 0.176], ["In", 0.75, 0.5, 0.176], ["As", 0.1151, 0.125, 0.132], ["As", 0.385, 0.375, 0.132], ["As", 0.1151, 0.625, 0.132], ["As", 0.385, 0.875, 0.132], ["As", 0.6151, 0.125, 0.132], ["As", 0.885, 0.375, 0.132], ["As", 0.6151, 0.625, 0.132], ["As", 0.885, 0.875, 0.132], ["Ga", 0.0055, 0.9977, 0.085], ["In", 0.2389, 0.2594, 0.086], ["Ga", 0.9933, 0.5071, 0.0848], ["In", 0.2461, 0.7493, 0.0845], ["Ga", 0.5004, 0.9984, 0.091], ["In", 0.7573, 0.2451, 0.0883], ["Ga", 0.4982, 0.4982, 0.0915], ["In", 0.7553, 0.748, 0.0861], ["As", 0.1054, 0.3845, 0.0362], ["As", 0.3817, 0.1202, 0.0508], ["As", 0.1106, 0.8741, 0.0336], ["As", 0.381, 0.6054, 0.0458], ["As", 0.6198, 0.3818, 0.0498], ["As", 0.8843, 0.1199, 0.041], ["As", 0.6182, 0.8861, 0.0459], ["As", 0.8973, 0.6416, 0.0378], ["Ga", 0.9601, 0.272, 0.9962], ["In", 0.2728, 0.9966, 0.9981], ["Ga", 0.9605, 0.8288, 0.9762], ["In", 0.2622, 0.4873, 0.989], ["Ga", 0.5061, 0.2435, 0.014], ["In", 0.7386, 0.0118, 0.9935], ["Ga", 0.5172, 0.7308, 0.0134], ["In", 0.7382, 0.52, 0.0056], ["Ta", 0.4452, 0.375, 0.9332], ["O", 0.9628, 0.7771, 0.6526], ["O", 0.0343, 0.0014, 0.8099], ["O", 0.0096, 0.7252, 0.9392], ["O", 0.195, 0.8224, 0.6326], ["O", 0.4403, 0.2717, 0.7193], ["O", 0.42, 0.8612, 0.4608], ["O", 0.8831, 0.298, 0.5813], ["O", 0.4091, 0.7804, 0.9768], ["O", 0.5081, 0.1147, 0.4747], ["O", 0.6558, 0.2143, 0.8075], ["Ta", 0.4067, 0.4819, 0.8268], ["Ta", 0.7727, 0.3642, 0.613], ["O", 0.3398, 0.8229, 0.7052], ["O", 0.0879, 0.1004, 0.8905], ["O", 0.921, 0.3928, 0.4667], ["O", 0.3543, 0.6225, 0.6091], ["O", 0.5265, 0.748, 0.9084], ["Ti", 0.4912, 0.6648, 0.5932], ["O", 0.6792, 0.4157, 0.847], ["Ti", 0.3541, 0.1159, 0.8539], ["O", 0.6619, 0.2755, 0.7369], ["O", 0.1129, 0.5937, 0.8736], ["O", 0.6485, 0.3461, 0.6589], ["O", 0.7507, 0.7661, 0.8914], ["O", 0.7681, 0.4996, 0.5862], ["O", 0.9442, 0.9511, 0.8767], ["Ti", 0.3937, 0.69, 0.9347], ["O", 0.7622, 0.7149, 0.5811], ["O", 0.3814, 0.3465, 0.4558], ["Ta", 0.3224, 0.9045, 0.6507], ["O", 0.5088, 0.5824, 0.4787], ["O", 0.955, 0.4963, 0.5387], ["O", 0.1127, 0.7875, 0.8375], ["Ti", 0.4871, 0.3724, 0.6765], ["O", 0.4289, 0.207, 0.5533], ["O", 0.766, 0.3204, 0.5118], ["O", 0.158, 0.8778, 0.9082], ["O", 0.1167, 0.562, 0.4715], ["O", 0.0117, 0.229, 0.9433], ["O", 0.4184, 0.5373, 0.9449], ["Ta", 0.1429, 0.7146, 0.9097], ["O", 0.9231, 0.913, 0.4699], ["O", 0.6713, 0.7032, 0.7802], ["O", 0.8163, 0.8776, 0.8134], ["Ti", 0.4386, 0.2338, 0.4965], ["Ta", 0.1136, 0.9439, 0.8571], ["O", 0.731, 0.878, 0.6382], ["Ta", 0.3343, 0.1948, 0.5963], ["O", 0.8459, 0.1021, 0.7765], ["O", 0.5198, 0.9834, 0.6701], ["O", 0.8057, 0.127, 0.946], ["Ta", 0.7333, 0.2538, 0.8593], ["O", 0.3051, 0.0367, 0.6931], ["Ta", 0.8449, 0.6143, 0.5451], ["O", 0.8017, 0.8408, 0.9719], ["O", 0.321, 0.733, 0.8861], ["Ta", 0.5166, 0.074, 0.9288], ["O", 0.5962, 0.6876, 0.6324], ["O", 0.238, 0.3709, 0.9384], ["Ti", 0.7953, 0.243, 0.7689], ["O", 0.254, 0.0033, 0.8411], ["Ta", 0.6725, 0.7911, 0.9361], ["O", 0.6414, 0.3213, 0.5806], ["Ti", 0.081, 0.7078, 0.6264], ["O", 0.0786, 0.9872, 0.5228], ["O", 0.6036, 0.1658, 0.9763], ["Ti", 0.259, 0.5012, 0.61], ["O", 0.508, 0.0891, 0.7451], ["O", 0.9768, 0.9787, 0.9561], ["O", 0.846, 0.4097, 0.6612], ["O", 0.2027, 0.6874, 0.7671], ["O", 0.4365, 0.2156, 0.6467], ["Ta", 0.7916, 0.4816, 0.8155], ["O", 0.4834, 0.7565, 0.5481], ["Ti", 0.4548, 0.7667, 0.8509], ["Ta", 0.4912, 0.7352, 0.4934], ["O", 0.2557, 0.2183, 0.8748], ["O", 0.4608, 0.0227, 0.8791], ["O", 0.8056, 0.3263, 0.9035], ["Ti", 0.1798, 0.6273, 0.5143], ["O", 0.0267, 0.2429, 0.5185], ["O", 0.4498, 0.6308, 0.7503], ["Ta", 0.9406, 0.0752, 0.9154], ["O", 0.2563, 0.518, 0.8162], ["O", 0.6359, 0.6703, 0.9768], ["O", 0.4075, 0.3457, 0.9881], ["O", 0.5969, 0.766, 0.7061], ["Ta", 0.3436, 0.7463, 0.754], ["O", 0.3259, 0.033, 0.6171], ["Ta", 0.4429, 0.1059, 0.6922], ["O", 0.4151, 0.411, 0.8753], ["Ti", 0.9148, 0.3496, 0.5267], ["O", 0.4191, 0.1799, 0.8111], ["O", 0.9978, 0.5643, 0.7994], ["O", 0.9088, 0.9041, 0.5699], ["O", 0.209, 0.5397, 0.5585], ["O", 0.4151, 0.0078, 0.9613], ["O", 0.1145, 0.1059, 0.456], ["O", 0.8758, 0.7304, 0.5077], ["Ta", 0.7383, 0.4155, 0.7048], ["O", 0.3841, 0.4502, 0.6543], ["Ta", 0.174, 0.2281, 0.9241], ["O", 0.3834, 0.8138, 0.8025], ["O", 0.9773, 0.6888, 0.5854], ["O", 0.5886, 0.8304, 0.8404], ["O", 0.6372, 0.1844, 0.8952], ["Ta", 0.1249, 0.6272, 0.8168], ["O", 0.8608, 0.335, 0.7328], ["O", 0.8012, 0.6234, 0.8382], ["O", 0.3085, 0.6915, 0.4927], ["O", 0.6334, 0.9511, 0.9384], ["O", 0.5435, 0.3549, 0.5033], ["O", 0.7168, 0.4872, 0.7679], ["O", 0.4737, 0.3885, 0.789], ["Ta", 0.5224, 0.2339, 0.7706], ["O", 0.8458, 0.1306, 0.8611], ["O", 0.2708, 0.3391, 0.6029], ["O", 0.8183, 0.3447, 0.9839], ["Ti", 0.8873, 0.0137, 0.8205], ["O", 0.8546, 0.3259, 0.8154], ["O", 0.1407, 0.5703, 0.6379], ["O", 0.4431, 0.8259, 0.6269], ["O", 0.2218, 0.1324, 0.9618], ["Ta", 0.633, 0.4314, 0.5396], ["Ta", 0.855, 0.8117, 0.6105], ["O", 0.5361, 0.5327, 0.5663], ["O", 0.2043, 0.1461, 0.5664], ["O", 0.7298, 0.5489, 0.5137], ["Ta", 0.6194, 0.6306, 0.7347], ["Ti", 0.5896, 0.8275, 0.6558], ["O", 0.4829, 0.6189, 0.8358], ["Ti", 0.7269, 0.765, 0.8298], ["O", 0.2291, 0.6482, 0.9507], ["O", 0.4324, 0.2156, 0.92], ["Ti", 0.7269, 0.2722, 0.9464], ["O", 0.6011, 0.3778, 0.9416], ["O", 0.2802, 0.1897, 0.4932], ["O", 0.0985, 0.7605, 0.5211], ["Ti", 0.9851, 0.8625, 0.5207], ["Ta", 0.1372, 0.1329, 0.5152], ["O", 0.637, 0.7831, 0.4852], ["O", 0.7466, 0.5797, 0.7027], ["O", 0.5672, 0.4748, 0.7113]]}, "definitions": "The barrier for holes is the channel's valence edge less the insulator's, and that for electrons is the insulator's conduction edge less the channel's. By our own rule, the glass's valence edge passes over one filled level for every 20 anions, which in oxides usually puts it 0.2 to 0.7 eV under the highest, and with nitrogen can put it further. Its conduction edge passes over up to as many empty levels that are spread over fewer than ten atoms.", "run_times": ["r²SCAN and HSE06 on the channel's crystal in our DFT code (8 atoms): 279 s on 16 vCPUs (AMD EPYC).", "melt, quench and vibrations of the glass with PET-MAD, 6 runs (99 atoms): 1,526 to 2,087 s each on 4 vCPUs (AMD EPYC).", "r²SCAN relaxation of the glass in our DFT code, 6 runs (99 atoms): 142 to 1,364 s each on 16 vCPUs (AMD EPYC, Intel Xeon).", "levels of the glass in our DFT code, once with HSE06 and twice with dielectric-dependent PBE0, 6 runs (99 atoms): 264 to 452 s each on 16 vCPUs (AMD EPYC, Intel Xeon).", "melt and quench of the insulator on the channel with PET-MAD, 10 runs (232 atoms): 545 to 1,376 s each on 16 vCPUs (AMD EPYC, Intel Xeon).", "r²SCAN relaxation of the stack in our DFT code, 10 runs (232 atoms): 295 to 600 s each on 16 vCPUs (AMD EPYC, Intel Xeon)."]}